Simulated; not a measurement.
{"series": "Wet etching of Ge(OGeH₃)(OH)₂–OGeH₃, with 3 further water molecules", "what_changes": "the etchant", "about": "These values are gathered from the members' own records, and the series may have further members that aren't given here. A pair of members is compared in the methods that have both. The methods disagree on it if two put it in opposite orders, each by more than any stated margin, and it's otherwise too close to tell if one is within that margin. Signs are counted likewise. A percentage is null where the mean size is within the margin. Agreement between methods doesn't show that they're right.", "quantities": [{"quantity": "the free-energy barrier at 25 °C, in kJ/mol, as the largest rise from the separate reactants, their complex or an intermediate", "methods_and_checks": ["Each cluster is a free molecule, whose name gives the bond that breaks after a dash, or as atoms 1 and 2 of its SMILES, and one step's rate isn't a film's etch rate. The functionals' values are def2-TZVPD single points by PySCF 2.15.1, in SMD water unless another continuum is named, on B3LYP-D4's structures, which a learned potential proposed, and with B3LYP-D4's vibrations. Any CCSD(T) is Psi4 1.11's DLPNO, with MP2's correction to the basis limit and ωB97M-V's solvation. The separate reactants are the cluster alone, and the etchant with its waters, each at 1 mol/L but for water, which is pure. Every method's barrier is along the path whose top is the lowest found by ωB97M-V, though it may start from a minimum beside that path, and every method's highest free energy is on that same path, which needn't be the lowest by the other methods. These calculations missed their check against measurements. ωB97M-V's barriers are 13 kJ/mol (17%) off on average for molecules in water, and order 49 of 53 clearly different pairs rightly, but its differences are about as far off as the measured ones are large. Against films' etch rates it's 27 kJ/mol (30%) off for Si, Ge and their compounds, and 44 (54%) too low for metals' oxides. It orders only 24 of 35 clear pairs of films rightly, and wrongly makes nitride faster than silica in dilute HF, and Ge slower than Si in H₂O₂.", {"for": ["OH⁻", "H₃O⁺ (hydrolysis)"], "about": "Water's own path also runs in such a bath, so a barrier above water's doesn't mean that this etchant slows the step."}, {"for": ["H₃O⁺ (hydrolysis)"], "about": "H₃O⁺ has to stay beside the bond, and one of its own few waters attacks, so its barrier is probably higher than in a bath. "}, {"for": ["HF with H₃O⁺", "HCl"], "about": "The etchant's parts start together, and the cost of bringing them together from a dilute bath is left out."}], "members": [{"member": "water", "note": "Associative.", "ωB97M-V": 66.2, "PBE0-D3(BJ)": 61.0, "r²SCAN-D4": 47.1, "LC-ωPBE-D3(BJ)": 67.4, "ωB97M-V in C-PCM": 67.5}, {"member": "OH⁻", "note": "Associative.", "ωB97M-V": 38.4, "PBE0-D3(BJ)": 36.6, "r²SCAN-D4": 32.3, "LC-ωPBE-D3(BJ)": 37.6, "ωB97M-V in C-PCM": 37.7}, {"member": "H₃O⁺ (hydrolysis)", "note": "Associative.", "PBE0-D3(BJ)": 46.1, "r²SCAN-D4": 41.6, "LC-ωPBE-D3(BJ)": 51.8, "ωB97M-V in C-PCM": 52.5}, {"member": "HF", "note": "Associative.", "ωB97M-V": 42.2, "PBE0-D3(BJ)": 43.1, "r²SCAN-D4": 31.9, "LC-ωPBE-D3(BJ)": 46.0, "ωB97M-V in C-PCM": 46.5}, {"member": "F⁻", "note": "Associative.", "ωB97M-V": 71.3, "PBE0-D3(BJ)": 69.9, "r²SCAN-D4": 51.6, "LC-ωPBE-D3(BJ)": 77.6, "ωB97M-V in C-PCM": 60.8}, {"member": "HF₂⁻", "note": "Associative.", "ωB97M-V": 39.7, "PBE0-D3(BJ)": 42.8, "r²SCAN-D4": 31.8, "LC-ωPBE-D3(BJ)": 49.2, "ωB97M-V in C-PCM": 32.1}, {"member": "HF with H₃O⁺", "note": "Associative. Its zero leaves out the coming together of HF and H₃O⁺ from a dilute bath, whose free energy is +21 kJ/mol by ωB97M-V at 1 mol/L, from three waters round each.", "ωB97M-V": 27.0, "PBE0-D3(BJ)": 33.7, "r²SCAN-D4": 28.1, "LC-ωPBE-D3(BJ)": 35.8}, {"member": "H₃PO₄", "note": "Associative.", "ωB97M-V": 30.1, "PBE0-D3(BJ)": 33.0, "r²SCAN-D4": 27.3, "LC-ωPBE-D3(BJ)": 33.8, "ωB97M-V in C-PCM": 25.1}, {"member": "HCl", "note": "Associative. Its zero leaves out the coming together of Cl⁻ and H₃O⁺ from a dilute bath, whose free energy is +22 kJ/mol by ωB97M-V at 1 mol/L, from three waters round each.", "ωB97M-V": 19.6, "PBE0-D3(BJ)": 25.8, "r²SCAN-D4": 26.8, "LC-ωPBE-D3(BJ)": 24.8, "ωB97M-V in C-PCM": 14.9}, {"member": "H₂O₂, keeping its O–O bond", "note": "Associative.", "ωB97M-V": 58.1, "PBE0-D3(BJ)": 55.1, "r²SCAN-D4": 40.3, "LC-ωPBE-D3(BJ)": 61.4, "ωB97M-V in C-PCM": 57.5}]}, {"quantity": "the path's highest free energy above the separate reactants at 25 °C, in kJ/mol", "methods_and_checks": ["Each cluster is a free molecule, whose name gives the bond that breaks after a dash, or as atoms 1 and 2 of its SMILES, and one step's rate isn't a film's etch rate. The functionals' values are def2-TZVPD single points by PySCF 2.15.1, in SMD water unless another continuum is named, on B3LYP-D4's structures, which a learned potential proposed, and with B3LYP-D4's vibrations. Any CCSD(T) is Psi4 1.11's DLPNO, with MP2's correction to the basis limit and ωB97M-V's solvation. The separate reactants are the cluster alone, and the etchant with its waters, each at 1 mol/L but for water, which is pure. Every method's barrier is along the path whose top is the lowest found by ωB97M-V, though it may start from a minimum beside that path, and every method's highest free energy is on that same path, which needn't be the lowest by the other methods. These calculations missed their check against measurements. ωB97M-V's barriers are 13 kJ/mol (17%) off on average for molecules in water, and order 49 of 53 clearly different pairs rightly, but its differences are about as far off as the measured ones are large. Against films' etch rates it's 27 kJ/mol (30%) off for Si, Ge and their compounds, and 44 (54%) too low for metals' oxides. It orders only 24 of 35 clear pairs of films rightly, and wrongly makes nitride faster than silica in dilute HF, and Ge slower than Si in H₂O₂.", {"for": ["OH⁻", "H₃O⁺ (hydrolysis)"], "about": "Water's own path also runs in such a bath, so a barrier above water's doesn't mean that this etchant slows the step."}, {"for": ["H₃O⁺ (hydrolysis)"], "about": "H₃O⁺ has to stay beside the bond, and one of its own few waters attacks, so its barrier is probably higher than in a bath. "}, {"for": ["HF with H₃O⁺", "HCl"], "about": "The etchant's parts start together, and the cost of bringing them together from a dilute bath is left out."}], "members": [{"member": "water", "ωB97M-V": 66.2, "PBE0-D3(BJ)": 61.0, "r²SCAN-D4": 47.1, "LC-ωPBE-D3(BJ)": 67.4, "ωB97M-V in C-PCM": 67.5}, {"member": "OH⁻", "ωB97M-V": 29.5, "PBE0-D3(BJ)": 32.1, "r²SCAN-D4": 20.3, "LC-ωPBE-D3(BJ)": 37.6, "ωB97M-V in C-PCM": 16.5}, {"member": "H₃O⁺ (hydrolysis)", "PBE0-D3(BJ)": 46.1, "r²SCAN-D4": 41.6, "LC-ωPBE-D3(BJ)": 51.8, "ωB97M-V in C-PCM": 52.5}, {"member": "HF", "ωB97M-V": 42.2, "PBE0-D3(BJ)": 43.1, "r²SCAN-D4": 31.9, "LC-ωPBE-D3(BJ)": 46.0, "ωB97M-V in C-PCM": 46.5}, {"member": "F⁻", "ωB97M-V": 71.3, "PBE0-D3(BJ)": 69.9, "r²SCAN-D4": 51.6, "LC-ωPBE-D3(BJ)": 77.6, "ωB97M-V in C-PCM": 60.8}, {"member": "HF₂⁻", "ωB97M-V": 39.7, "PBE0-D3(BJ)": 42.8, "r²SCAN-D4": 31.8, "LC-ωPBE-D3(BJ)": 49.2, "ωB97M-V in C-PCM": 32.1}, {"member": "HF with H₃O⁺", "ωB97M-V": 27.0, "PBE0-D3(BJ)": 33.7, "r²SCAN-D4": 28.1, "LC-ωPBE-D3(BJ)": 35.8}, {"member": "H₃PO₄", "ωB97M-V": 30.1, "PBE0-D3(BJ)": 30.1, "r²SCAN-D4": 23.9, "LC-ωPBE-D3(BJ)": 33.8, "ωB97M-V in C-PCM": 25.1}, {"member": "HCl", "ωB97M-V": 19.6, "PBE0-D3(BJ)": 25.8, "r²SCAN-D4": 26.8, "LC-ωPBE-D3(BJ)": 24.8, "ωB97M-V in C-PCM": 13.3}, {"member": "H₂O₂, keeping its O–O bond", "ωB97M-V": 58.1, "PBE0-D3(BJ)": 55.1, "r²SCAN-D4": 40.3, "LC-ωPBE-D3(BJ)": 61.4, "ωB97M-V in C-PCM": 57.5}]}, {"quantity": "the free energy of the whole reaction with the neutral reagent, between separate molecules with no explicit water at 25 °C, in kJ/mol", "methods_and_checks": ["Each cluster is a free molecule, whose name gives the bond that breaks after a dash, or as atoms 1 and 2 of its SMILES, and one step's rate isn't a film's etch rate. The functionals' values are def2-TZVPD single points by PySCF 2.15.1, in SMD water unless another continuum is named, on B3LYP-D4's structures, which a learned potential proposed, and with B3LYP-D4's vibrations. Any CCSD(T) is Psi4 1.11's DLPNO, with MP2's correction to the basis limit and ωB97M-V's solvation. The separate reactants are the cluster alone, and the etchant with its waters, each at 1 mol/L but for water, which is pure.", "Against eight measured equilibria, ωB97M-V's net reactions are 28 kJ/mol (109%) too favourable for the four in which HF replaces a borate's OH, and 6 (47%) off on average for the rest.", {"for": ["HF"], "about": "Against the NBS tables (Wagman et al., J. Phys. Chem. Ref. Data 11, Suppl. 2, 1982), ωB97M-V in SMD hydrates a lone HF 14 kJ/mol (43%) too weakly, and a water 4 kJ/mol (16%) too strongly, which by itself makes the side with HF too high."}], "members": [{"member": "water", "ωB97M-V": -4.8, "PBE0-D3(BJ)": -5.3, "r²SCAN-D4": -6.7, "LC-ωPBE-D3(BJ)": -2.8, "CCSD(T)": -3.6, "ωB97M-V in C-PCM": -4.0}, {"member": "HF", "ωB97M-V": -23.9, "PBE0-D3(BJ)": -23.2, "r²SCAN-D4": -27.5, "LC-ωPBE-D3(BJ)": -21.8, "CCSD(T)": -19.5, "ωB97M-V in C-PCM": -19.9}, {"member": "H₃PO₄", "ωB97M-V": -0.1, "PBE0-D3(BJ)": -2.8, "r²SCAN-D4": -1.3, "LC-ωPBE-D3(BJ)": -1.0, "CCSD(T)": 0.3, "ωB97M-V in C-PCM": 4.4}, {"member": "HCl", "ωB97M-V": -30.6, "PBE0-D3(BJ)": -36.1, "r²SCAN-D4": -33.2, "LC-ωPBE-D3(BJ)": -27.5, "CCSD(T)": -28.2, "ωB97M-V in C-PCM": -25.7}, {"member": "H₂O₂, keeping its O–O bond", "ωB97M-V": 15.4, "PBE0-D3(BJ)": 15.7, "r²SCAN-D4": 11.2, "LC-ωPBE-D3(BJ)": 19.6, "CCSD(T)": 15.1, "ωB97M-V in C-PCM": 19.1}], "agreement": {"margin": 4.0, "all methods": {"on_each_member's_sign": {"agree": 3, "disagree": 0, "too_close_to_tell": 2}, "on_each_pair's_order": {"agree": 9, "disagree": 0, "too_close_to_tell": 1}}, "PBE0-D3(BJ) against ωB97M-V": {"on_each_member's_sign": {"agree": 4, "disagree": 0, "too_close_to_tell": 1}, "on_each_pair's_order": {"agree": 9, "disagree": 0, "too_close_to_tell": 1}, "mean_difference": -1.54, "mean_absolute_difference_as_percent_of_the_mean_size": 13.0, "mean_absolute_difference_in_changes_between_members_as_percent_of_their_mean_size": 13.3}, "r²SCAN-D4 against ωB97M-V": {"on_each_member's_sign": {"agree": 4, "disagree": 0, "too_close_to_tell": 1}, "on_each_pair's_order": {"agree": 10, "disagree": 0}, "mean_difference": -2.7, "mean_absolute_difference_as_percent_of_the_mean_size": 18.0, "mean_absolute_difference_in_changes_between_members_as_percent_of_their_mean_size": 6.6}, "LC-ωPBE-D3(BJ) against ωB97M-V": {"on_each_member's_sign": {"agree": 3, "disagree": 0, "too_close_to_tell": 2}, "on_each_pair's_order": {"agree": 9, "disagree": 0, "too_close_to_tell": 1}, "mean_difference": 2.1, "mean_absolute_difference_as_percent_of_the_mean_size": 16.4, "mean_absolute_difference_in_changes_between_members_as_percent_of_their_mean_size": 9.8}, "CCSD(T) against ωB97M-V": {"on_each_member's_sign": {"agree": 3, "disagree": 0, "too_close_to_tell": 2}, "on_each_pair's_order": {"agree": 9, "disagree": 0, "too_close_to_tell": 1}, "mean_difference": 1.62, "mean_absolute_difference_as_percent_of_the_mean_size": 11.6, "mean_absolute_difference_in_changes_between_members_as_percent_of_their_mean_size": 9.8}, "ωB97M-V in C-PCM against ωB97M-V": {"on_each_member's_sign": {"agree": 3, "disagree": 0, "too_close_to_tell": 2}, "on_each_pair's_order": {"agree": 10, "disagree": 0}, "mean_difference": 3.58, "mean_absolute_difference_as_percent_of_the_mean_size": 23.9, "mean_absolute_difference_in_changes_between_members_as_percent_of_their_mean_size": 7.8}}}]}